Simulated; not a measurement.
{"formula": "Y3SbTe2", "space_group": "Immm", "property": "surface energy and work function", "of": {"face": "(0 1 1)", "terminations": ["half a plane of Te, with Y at 0.94 Å and Te at 1.88 Å beneath it as cut", "half a plane of Te, with Y at 0.95 Å and Sb at 1.84 Å beneath it as cut"]}, "method": {"name": "r²SCAN+rVV10 on a slab", "program": "dft", "known_error": "In our r²SCAN tests, work functions were 0.2 eV too low on average and up to 0.7 (37 faces of 16 crystals), and five elements' mean surface energies within 21% of measurement; compounds' are untested."}, "notes": ["The surface stress is rough: in our test on one face of a metal, it went from 0.8 to 1.9 N/m with the mesh and the thickness.", "The cut leaves half of one plane on each side, and a face that ends in a whole plane can have very different values.", "The cut breaks 12.7 Y–Te (3.08 to 3.13 Å) and 3.2 Y–Sb (3.07 Å) bonds per nm², for the two new faces together.", "The slab's two sides differ, so its energy and stress are their means, and any pair of numbers is in the order of the terminations.", "The slab is bare and stoichiometric. A learned potential (PET-OMat) chose its cut and starting positions, from which r²SCAN+rVV10 relaxed it, with its middle held. A reconstruction may have been missed, and no other thickness was tried.", "The values leave out spin–orbit coupling."], "values": {"mean_surface_energy_J_per_m2": 0.93, "work_function_eV": [3.52, 3.62], "mean_tensile_surface_stress_averaged_over_directions_N_per_m": 1.0, "outer_atoms_move_out_from_slab_middle_A": [{"Te": 0.06}, {"Te": 0.08}]}, "structure": {"cell": {"a": 4.353, "b": 6.149, "c": 13.082}, "sites": [["Y", "2a", 0, 0, 0], ["Y", "4i", 0, 0, 0.3407], ["Sb", "2d", 0.5, 0, 0.5], ["Te", "4j", 0.5, 0, 0.1691]], "relaxed_in": "r²SCAN+rVV10", "starting_structure": "a calculated one from the Alexandria database", "slab": {"atoms": 36, "thickness_A": 16.7, "surface_cell": {"a": 7.55, "b": 8.71, "gamma": 106.8}}}, "ground_state": {"method": "r²SCAN+rVV10", "program": "dft", "energy_above_hull_meV_per_atom": 5, "magnetic_order": "none"}, "notes_on_the_results": {"notes": ["Another cut of this face gives 0.95 J/m², as the mean of its two sides.", "Another cut of this face gives 1.01 J/m²."]}, "run_times": {"this_property": ["The learned potential PET-OMat, first guess at the structure, which DFT may not use (6 atoms): 9 s on 4 vCPUs (AMD EPYC).", "The learned potential PET-OMat, screening and relaxations of candidate slabs, 3 runs (at most 112 atoms): from 34 s (1 face) to 2.0 min (14 faces) on 16 vCPUs (AMD EPYC), summing to 3.2 min.", "r²SCAN+rVV10 relaxation in a fixed cell, 2 runs (cell with vacuum): 44 s (12 atoms, 54 k-points, 4 steps) and 86 s (30 atoms, 27 k-points, 6 steps) on 4 vCPUs (Intel Xeon).", "r²SCAN+rVV10 relaxation in a fixed cell, 3 runs (cell with vacuum): from 50 s (18 atoms, 45 k-points, 6 steps) to 3.4 min (36 atoms, 25 k-points, 6 steps) on 16 vCPUs, summing to 6.8 min.", "r²SCAN+rVV10 single point, 4 runs: from 52 s (12 atoms, 117 k-points, cell with vacuum) to 2.1 min (30 atoms, 65 k-points, cell with vacuum) on 4 vCPUs, summing to 6.3 min.", "r²SCAN+rVV10 single point, 5 runs: from 30 s (6 atoms, 1,248 k-points) to 4.0 min (36 atoms, 56 k-points, cell with vacuum) on 16 vCPUs, summing to 8.2 min.", "Together these used 5.4 vCPU-hours.", "These runs were for 5 cuts of its faces together."]}}